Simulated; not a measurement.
{"formula": "Sc2Ru5P3", "space_group": "Cmc2_1", "property": "orbital make-up of the electronic states", "method": {"name": "r²SCAN, with Löwdin's projections of the states", "program": "our DFT code", "known_error": "In our tests on 61 crystals, our DFT code and VASP agreed within 0.05 eV on a centre and 1 point on a share nine times in ten, but another choice of orbitals often changes a share by 10 to 60% of itself, and typically moves a centre by 0.1 eV, or by 0.3 for an early metal's d and 0.7 for a metal's p."}, "notes": ["Our DFT code projects the states on free atoms' orbitals, made orthogonal by Löwdin's method, and our own script averages over energy, so counts and shares are approximate.", "A shell's centre is the mean energy of the middle 80% of its filled states, over all its element's atoms, and its marks are the means around their 10% and 90% points. Its count includes its share of the bonds, so a formally empty shell has one too.", "Energies are from the Fermi level, and states are counted down to −12 eV, or −17 for Sc 3d and P 3p. A shell may have gaps between its marks, so its centre is a mean and needn't be a level. Weight in a distant band can pull a mark far out, and the centre too.", "Densities of states are of both spins, and are converged to about 5%, except beside narrow peaks and in dips. Those at the Fermi level are averaged over about 0.1 eV, so beside a steep edge they take in its tail.", "The rest of the states lies in shells that aren't named, such as most elements' outer s, or in no orbital, as between the atoms. Most metals' empty p shells aren't projected on, so their neighbours' counts and shares take in part of that weight.", "The d shell of Sc is wide enough to take in part of the neighbours' states, so its weight in the filled states and at the Fermi level can be too high."], "structure": {"cell": {"a": 3.971, "b": 23.118, "c": 6.164}, "sites": [["Sc", "4a", 0, 0.0205, 0], ["Sc", "4a", 0, 0.327, 0.0198], ["Ru", "4a", 0, 0.0962, 0.3551], ["Ru", "4a", 0, 0.2064, 0.8156], ["Ru", "4a", 0, 0.2076, 0.2412], ["Ru", "4a", 0, 0.3697, 0.5378], ["Ru", "4a", 0, 0.4436, 0.1594], ["P", "4a", 0, 0.1085, 0.7376], ["P", "4a", 0, 0.2716, 0.5289], ["P", "4a", 0, 0.4566, 0.7856]], "relaxed_in": "r²SCAN", "starting_structure": "a calculated one from the Alexandria database"}, "values": {"filled_shells": {"Sc 3d": {"electrons_per_atom": 1.9, "centre_eV": -2.46, "lower_mark_eV": -7.2, "upper_mark_eV": -0.4}, "Ru 4d": {"electrons_per_atom": 7.4, "centre_eV": -2.76, "lower_mark_eV": -5.7, "upper_mark_eV": -0.7}, "P 3p": {"electrons_per_atom": 3.4, "centre_eV": -5.26, "lower_mark_eV": -6.8, "upper_mark_eV": -2.1}}, "states_at_the_fermi_level_per_eV_per_atom": 0.42, "mean_states_per_eV_per_atom_in_ranges_from_the_fermi_level": {"−1.5 to 0 eV": 0.83, "−0.3 to 0 eV": 0.55, "0 to 0.3 eV": 0.4, "0 to 1.5 eV": 0.5}, "shares_at_the_fermi_level_percent": {"Ru 4d": 64, "Sc 3d": 19, "P 3p": 9, "the rest": 8}, "states_at_the_fermi_level_per_eV_per_atom_of_its_element": {"Sc 3d": 0.4, "Ru 4d": 0.54, "P 3p": 0.13}}, "ground_state": {"method": "r²SCAN", "program": "our DFT code", "energy_above_hull_meV_per_atom": 76, "magnetic_order": "none"}, "notes_on_the_results": {"notes": ["Within 1.5 eV of the Fermi level the density of states, per eV and atom and averaged over about 0.1 eV, is highest (1.14) at −0.75 eV. Within 1.5 eV of the Fermi level it is lowest (0.25) at +0.45 eV."]}, "run_times": {"this_property": ["Our DFT code, r²SCAN single point with density of states (20 atoms, 486 k-points, 3,179-point k-mesh for the density of states): 4.8 min on 16 vCPUs (Intel Xeon)."]}}